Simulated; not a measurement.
{"formula": "Sc3InO", "space_group": "Cmcm", "property": "electric field gradients and quadrupole couplings", "method": {"name": "r²SCAN", "program": "dft", "known_error": "In our tests on 74 crystals, 83 quadrupole couplings of various elements lay typically 10% from the measured ones, and within 25% four times in five, though small ones can be far off."}, "notes": ["The gradients are for atoms at rest. Vzz is the tensor's principal value of largest size. A coupling is the size of eQVzz/h, for the isotope's tabulated quadrupole moment Q (Stone, IAEA, INDC(NDS)-0833, 2021). A site's number counts its element's sites in the structure's order.", "Spin–orbit coupling is left out, which can move the gradients at and beside In. In our tests it moved some heavy elements' by next to nothing, and Bi's in Bi₂Se₃ by over half."], "caution": "Some of these results are doubtful; see the notes after them.", "structure": {"cell": {"a": 3.369, "b": 11.809, "c": 9.069}, "sites": [["Sc", "4c", 0, 0.0333, 0.25], ["Sc", "8f", 0, 0.3782, 0.0368], ["In", "4c", 0, 0.7474, 0.25], ["O", "4a", 0, 0, 0]], "relaxed_in": "r²SCAN", "starting_structure": "a calculated one from the Alexandria database"}, "values": {"sites": {"Sc1": {"Vzz_1e21_V_per_m2": -5.15, "asymmetry": 0.17, "isotope": "45Sc", "quadrupole_coupling_size_MHz": 27.4, "highest_NQR_line_MHz": 5.85}, "Sc2": {"Vzz_1e21_V_per_m2": 0.7, "asymmetry": 0.98, "isotope": "45Sc", "quadrupole_coupling_size_MHz": 3.73, "highest_NQR_line_MHz": 0.716}, "In": {"Vzz_1e21_V_per_m2": 18.6, "asymmetry": 0.3, "Vzz_axis": "along a", "isotope": "115In", "quadrupole_coupling_size_MHz": 348, "highest_NQR_line_MHz": 57.5}, "O": {"Vzz_1e21_V_per_m2": 0.85, "asymmetry": 0.78, "isotope": "17O", "quadrupole_coupling_size_MHz": 0.524, "highest_NQR_line_MHz": 0.143}}}, "ground_state": {"method": "r²SCAN", "program": "dft", "energy_above_hull_meV_per_atom": 48, "magnetic_order": "none"}, "notes_on_the_results": {"notes": ["By Löwdin's projections, In's p orbital along the axis of Vzz holds 0.75 electrons, and the two across it 1.07 each on average. These counts move charge from anions to cations, so they compare only between sites with like neighbours, and to about 0.03 electron. In our tests such counts followed large changes of a gradient, but not always those of about 10%.", "At Sc1, Sc2 and O, a coarser mesh of k-points may change the gradient by up to a quarter, or by 0.04 × 10²¹ V/m² where it is small.", "Where the asymmetry is near 1, Vzz's sign and axis say little.", "The remaining notes are on the crystal's structure and ground state.", "The crystal lies 48 meV per atom above another structure of this formula, one from OQMD in space group Pm-3m."]}, "run_times": {"this_property": ["r²SCAN single point with electric field gradients, 2 runs (10 atoms): 12 s (1,152 k-points) and 20 s (2,304 k-points) on 16 vCPUs (AMD EPYC).", "r²SCAN single point (10 atoms, 576 k-points): 28 s on 4 vCPUs (AMD EPYC).", "Together these used 10 vCPU-minutes."]}}